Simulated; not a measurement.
{"property": "hyperfine couplings of a paramagnetic defect, as ESR and ENDOR would see them", "host": "monoclinic HfO₂", "formula": "HfO2", "defect": "La on a site of Hf next to Zr on a site of Hf", "symbol": "La_Hf–Zr_Hf", "charge": 1, "spin_S": "1", "method": "Every coupling is calculated by DFT, and not measured, in the plane-wave PAW program VASP 6.6.1 (a patched build), with the tensors as in Szász, Hornos, Marsman and Gali (Phys. Rev. B 88, 075202). Each is under its method's name: the screened hybrid HSE06; DD-PBE0, an unscreened hybrid with a share of 1/ε∞ = 0.22 of exact exchange (with ε∞ from r²SCAN in our DFT code); the meta-GGA r²SCAN; or the GGA PBEsol. With less exact exchange a trapped carrier tends to spread further. The cell has 144 sites, on r²SCAN's lattice from our DFT code, with the Γ point alone, a cutoff of 400 eV and the PAW files Hf_sv, La_GW, O and Zr_sv_GW. The starting structure and the spin came from an earlier search over sites, shapes and spins, in r²SCAN and HSE06 in our DFT code. HSE06 relaxed it at that spin, aiming at forces under 0.05 eV/Å. Each method was then made self-consistent at that one structure and spin, from HSE06's orbitals. The contact term includes VASP's perturbative term for the core's polarisation at O, which VASP finds with a GGA's potential in every method. It leaves out the frozen core's polarisation at Hf, La and Zr. No quadrupole coupling is given for La and Hf, as the field gradient there depends too much on the PAW file or on spin–orbit coupling. No zero-field splitting is given, since this method can't give one for spins on heavier atoms or on separate anions. The calculation is scalar-relativistic, with no spin–orbit coupling, and so has no g shift and no orbital term. It has no vibrations either. Nuclear spins, moments and abundances are from EasySpin's table, after Stone (IAEA INDC(NDS)-0658 and 0650).", "lab_check": "For nuclei other than transition-metal guests' own, the method passed its check against 73 measured couplings of 45 centres: HSE06's median error in a coupling's size was 7%, with 65 within 30%. DD-PBE0's was 7%, r²SCAN's 10% and PBEsol's 19%. HSE06's median error in 16 measured quadrupole couplings' sizes was 8%, and 58 of 71 centres had the point group of their source's model. Signs weren't checked, and many of the measured values were read from abstracts or from others' tables. Another 8 measured centres have no finished calculation.", "known_error": "In tests in HSE06 on a few centres, the largest coupling of the atom with the most spin changed by up to 7% in a cell twice as large (5 centres, in SiC, AlN, Si₃N₄ and HfO₂), by up to 3% with a higher cutoff and finer grids (9 centres), and by under 1% when relaxed further (10). In the first two of those tests, weaker couplings changed by up to 11% and 6%. All of those were at the Γ point. For five more centres in smaller cells of InGaZnO₄, In₂O₃ and ZnO, three of them at a mean-value point, the higher cutoff and finer grids changed none by over 4%. In narrower gaps the spin reaches further, and the errors are larger: for Se⁺ in Si, in PBEsol, 512 sites on a mesh changed the nearest Si's coupling by about 20%, and a weaker one by over a factor of two. Each PAW file was tested on a few small radicals or free ions, against all-electron X2C in PySCF in the same functional, with the coupling's operator by our own code. Each isotope below has VASP's error in a for the worst test with s-like spin, and for the worst with pure p or d spin, whose a comes from polarisation alone, where there was such a test. Those errors are percentages of the all-electron HSE06 value, and a positive one lies on the side away from zero. With p or d spin, much of r²SCAN's and PBEsol's difference from HSE06 in a is this error in the core's treatment, so b and the atoms' spins compare the functionals more fairly. The field gradients weren't tested in that way. Quadrupole couplings of B, Zn, Ga, Ge and In may be somewhat off. Searching 61 defects again, with three times the random moves, found a lower state at 7 of their 183 stable charges (4%).", "definitions": "Couplings are for H = S·A·I, with the state's whole spin S, and include the sign of the isotope's magnetic moment. The isotropic part a is the contact term. The axial part b is half of the dipolar principal value of largest size, so an axial tensor has a + 2b along its axis and a − b across it. At g = 2, 28.0 MHz splits a line by 1 mT. Vzz is the electric field gradient's principal value of largest size, and η is |Vxx − Vyy|/|Vzz|. In the methods other than HSE06, b and Vzz are from the principal values whose axes lie nearest to HSE06's. An atom's spin is the net spin, in electrons, of all the space that is nearer to it than to any other atom, so a vacancy's is shared among its neighbours. The parts by angular momentum are those within its PAW sphere, which misses much of a diffuse orbital and can take in some of a neighbour's. Places are in Å from the defect's middle. They and the axes are in the Cartesian frame of the primitive cell below. A small v is a vacancy.", "notes": ["A small a of Zr is rough, and wasn't used in finding the point group. The couplings were calculated with VASP's fine grid doubled. "], "structure_in_HSE06": {"in_words": "One Zr lies on a 7-fold site of Hf, with 7 O at 2.05 to 2.20 Å. One La lies on a 7-fold site of Hf, with 7 O at 2.31 to 2.42 Å. Those two atoms are 4.02 Å apart.", "atoms_as_element_x_y_z_spin": ["Zr 1.47 1.36 -0.20 -0.03", "La -1.47 -1.36 0.20 0.04", "O -0.48 0.71 -0.30 0.51", "O 0.09 2.79 0.46 0.44", "O 2.94 2.49 -1.19 0.00", "O 2.00 -0.10 1.27 0.00", "O 2.39 -0.22 -1.38 0.00", "O 2.44 2.42 1.44 0.00", "O 0.64 1.97 -2.14 0.01", "O -2.36 -2.87 -1.30 0.00", "O 0.63 -2.33 0.61 0.49", "O -0.77 -0.61 2.32 0.01", "O -2.76 -2.91 1.48 0.01", "O -3.20 -0.09 1.30 0.01", "O -2.72 -0.15 -1.48 0.01", "O 2.49 -2.76 1.49 0.44"]}, "spin_on_all_atoms_by_element": {"HSE06": {"Hf": -0.04, "La": 0.04, "O": 2.03, "Zr": -0.03}, "DD-PBE0": {"Hf": -0.04, "La": 0.04, "O": 2.03, "Zr": -0.03}, "r²SCAN": {"Hf": -0.04, "La": 0.04, "O": 2.03, "Zr": -0.02}, "PBEsol": {"Hf": -0.03, "La": 0.05, "O": 2.0, "Zr": -0.02}}, "isotopes": {"¹³⁹La": {"I": "7/2", "γ/2π_MHz/T": 6.061, "Q_barn": 0.2, "natural_abundance_percent": 99.91, "tests_on_radicals": {"with pure d spin": "none", "with s-like spin": {"all_electron_a_in_HSE06_MHz": 2920, "VASP's_error_percent": {"HSE06": -8, "r²SCAN": -11, "PBEsol": -17}}, "VASP's_error_in_b_in_HSE06_percent": -2}}, "⁹¹Zr": {"I": "5/2", "γ/2π_MHz/T": -3.975, "Q_barn": -0.176, "natural_abundance_percent": 11.22, "tests_on_radicals": {"with pure d spin": {"all_electron_a_in_HSE06_MHz": 241, "VASP's_error_percent": {"HSE06": 16, "r²SCAN": 58}}, "with s-like spin": {"all_electron_a_in_HSE06_MHz": -255, "VASP's_error_percent": {"HSE06": -12, "r²SCAN": -9, "PBEsol": -10}}, "VASP's_error_in_b_in_HSE06_percent": 0}}, "¹⁷O": {"I": "5/2", "γ/2π_MHz/T": -5.774, "Q_barn": -0.0256, "natural_abundance_percent": 0.038, "tests_on_radicals": {"with s-like spin": {"all_electron_a_in_HSE06_MHz": -275, "VASP's_error_percent": {"HSE06": 3, "r²SCAN": 15, "PBEsol": 6}}, "with pure p spin": {"all_electron_a_in_HSE06_MHz": -58.8, "VASP's_error_percent": {"HSE06": 5, "r²SCAN": 69, "PBEsol": 19}}, "VASP's_error_in_b_in_HSE06_percent": 2}}, "¹⁷⁷Hf": {"I": "7/2", "γ/2π_MHz/T": 1.728, "Q_barn": 3.37, "natural_abundance_percent": 18.6, "tests_on_radicals": {"with pure d spin": "none", "with s-like spin": {"all_electron_a_in_HSE06_MHz": 511, "VASP's_error_percent": {"HSE06": 10, "r²SCAN": 10, "PBEsol": 12}}, "VASP's_error_in_b_in_HSE06_percent": -7}}}, "about_the_shells": "No symmetry was imposed on the runs. The approximate point group has those of the crystal's operations that keep the nearby atoms within 0.07 Å (0.2 Å in a flexible network, if its bonds match), and the main spins and their couplings within 15%, in HSE06 or on a mesh if one was run. Spins and tensors are averaged over it, since the supercell and its k-point often have less symmetry than the defect. Where they split like nuclei by more than that, the group found is too low. A shell is the nuclei of one element that lie about as far from the defect's middle and whose principal values match within about 5% of the largest, by symmetry or by chance. Its values are their mean, and its place, neighbours and axis are those of one of them. Only the defect's own atoms, those with the most spin and the most strongly coupled are given, and none that lies nearly as close to the defect's image in the next cell. The values are for one frozen structure, whose spin can be gathered on fewer atoms than ESR finds. A real centre that hops or tunnels between like distortions shows their average, and one on another of the host's sites may differ.", "approximate_point_group": "C1", "shells": [{"nucleus": "¹³⁹La", "count": 1, "role": "the defect's own", "place_Å": "-1.47 -1.36 0.20", "from_the_nearest_atom_with_the_most_spin_Å": 2.34, "neighbours": "7 O at 2.31 to 2.42 Å", "spin_on_each_atom": {"HSE06": 0.038, "DD-PBE0": 0.039, "r²SCAN": 0.041, "PBEsol": 0.046}, "spin_in_its_sphere_in_HSE06": {"s": 0.005, "p": 0.026, "d": 0.003, "f": 0.005}, "isotropic_a_MHz": {"HSE06": 93.5, "DD-PBE0": 92.3, "r²SCAN": 106, "PBEsol": 67.8}, "axial_b_MHz": {"HSE06": -17.2, "DD-PBE0": -17.4, "r²SCAN": -19.4, "PBEsol": -20.6}, "principal_values_in_HSE06_MHz": [124, 97.5, 59.2], "axis_of_b_in_HSE06": "-0.02 0.34 0.94"}, {"nucleus": "⁹¹Zr", "count": 1, "role": "the defect's own", "place_Å": "1.47 1.36 -0.20", "from_the_nearest_atom_with_the_most_spin_Å": 2.05, "neighbours": "7 O at 2.05 to 2.20 Å", "spin_on_each_atom": {"HSE06": -0.028, "DD-PBE0": -0.026, "r²SCAN": -0.023, "PBEsol": -0.016}, "spin_in_its_sphere_in_HSE06": {"s": -0.004, "p": -0.001, "d": -0.022}, "isotropic_a_MHz": {"HSE06": 6.7, "DD-PBE0": 6.28, "r²SCAN": 6.41, "PBEsol": 5.15}, "axial_b_MHz": {"HSE06": -0.37, "DD-PBE0": -0.35, "r²SCAN": -0.28, "PBEsol": -0.18}, "principal_values_in_HSE06_MHz": [7.11, 7.01, 5.96], "axis_of_b_in_HSE06": "0.60 -0.17 0.78", "quadrupole_coupling_eQVzz/h_MHz": {"HSE06": 11.1, "DD-PBE0": 11.2, "r²SCAN": 10.7, "PBEsol": 11.8}, "η_in_HSE06": 0.76}, {"nucleus": "¹⁷O", "count": 1, "role": "the one with the most spin in HSE06", "place_Å": "-0.48 0.71 -0.30", "neighbours": "1 Zr at 2.05 Å, 1 Hf at 2.22 Å, 1 O at 2.29 Å and 1 La at 2.34 Å", "spin_on_each_atom": {"HSE06": 0.505, "DD-PBE0": 0.498, "r²SCAN": 0.458, "PBEsol": 0.391}, "spin_in_its_sphere_in_HSE06": {"s": 0.011, "p": 0.426}, "isotropic_a_MHz": {"HSE06": -32.0, "DD-PBE0": -30.1, "r²SCAN": -39.8, "PBEsol": -18.4}, "core's_part_of_a_in_HSE06_MHz": 34.1, "axial_b_MHz": {"HSE06": -39.7, "DD-PBE0": -39.1, "r²SCAN": -36.1, "PBEsol": -29.6}, "principal_values_in_HSE06_MHz": [-111, 7.82, 7.66], "axis_of_b_in_HSE06": "-0.05 0.94 0.33", "quadrupole_coupling_eQVzz/h_MHz": {"HSE06": -8.82, "DD-PBE0": -8.67, "r²SCAN": -7.7, "PBEsol": -6.19}, "η_in_HSE06": 0.09}, {"nucleus": "¹⁷O", "count": 1, "place_Å": "2.49 -2.76 1.49", "from_the_nearest_atom_with_the_most_spin_Å": 4.9, "neighbours": "1 O at 2.10 Å and 4 Hf at 2.20 to 2.45 Å", "spin_on_each_atom": {"HSE06": 0.444, "DD-PBE0": 0.441, "r²SCAN": 0.416, "PBEsol": 0.381}, "spin_in_its_sphere_in_HSE06": {"s": 0.012, "p": 0.381}, "isotropic_a_MHz": {"HSE06": -37.4, "DD-PBE0": -35.8, "r²SCAN": -46.1, "PBEsol": -26.3}, "core's_part_of_a_in_HSE06_MHz": 31.0, "axial_b_MHz": {"HSE06": -36.2, "DD-PBE0": -35.9, "r²SCAN": -33.9, "PBEsol": -29.9}, "principal_values_in_HSE06_MHz": [-110, -1.47, -1.01], "axis_of_b_in_HSE06": "0.89 -0.07 0.45", "quadrupole_coupling_eQVzz/h_MHz": {"HSE06": -7.07, "DD-PBE0": -7.0, "r²SCAN": -6.39, "PBEsol": -5.52}, "η_in_HSE06": 0.06}, {"nucleus": "¹⁷O", "count": 1, "place_Å": "0.63 -2.33 0.61", "from_the_nearest_atom_with_the_most_spin_Å": 3.36, "neighbours": "2 Hf at 2.05 to 2.11 Å, 1 O at 2.10 Å and 1 La at 2.34 Å", "spin_on_each_atom": {"HSE06": 0.49, "DD-PBE0": 0.486, "r²SCAN": 0.462, "PBEsol": 0.418}, "spin_in_its_sphere_in_HSE06": {"s": 0.01, "p": 0.428}, "isotropic_a_MHz": {"HSE06": -28.4, "DD-PBE0": -26.7, "r²SCAN": -38.7, "PBEsol": -17.6}, "core's_part_of_a_in_HSE06_MHz": 35.0, "axial_b_MHz": {"HSE06": -40.7, "DD-PBE0": -40.3, "r²SCAN": -38.5, "PBEsol": -33.6}, "principal_values_in_HSE06_MHz": [-110, 12.7, 11.9], "axis_of_b_in_HSE06": "0.91 -0.18 0.38", "quadrupole_coupling_eQVzz/h_MHz": {"HSE06": -8.19, "DD-PBE0": -8.08, "r²SCAN": -7.37, "PBEsol": -6.3}, "η_in_HSE06": 0.31}, {"nucleus": "¹⁷O", "count": 1, "place_Å": "0.09 2.79 0.46", "from_the_nearest_atom_with_the_most_spin_Å": 2.29, "neighbours": "1 Zr at 2.09 Å, 2 Hf at 2.11 to 2.25 Å and 1 O at 2.29 Å", "spin_on_each_atom": {"HSE06": 0.438, "DD-PBE0": 0.436, "r²SCAN": 0.408, "PBEsol": 0.36}, "spin_in_its_sphere_in_HSE06": {"s": 0.01, "p": 0.373}, "isotropic_a_MHz": {"HSE06": -27.0, "DD-PBE0": -25.3, "r²SCAN": -34.4, "PBEsol": -14.4}, "core's_part_of_a_in_HSE06_MHz": 30.1, "axial_b_MHz": {"HSE06": -35.0, "DD-PBE0": -34.8, "r²SCAN": -32.5, "PBEsol": -27.6}, "principal_values_in_HSE06_MHz": [-97.1, 8.29, 7.7], "axis_of_b_in_HSE06": "0.47 0.88 0.08", "quadrupole_coupling_eQVzz/h_MHz": {"HSE06": -7.21, "DD-PBE0": -7.16, "r²SCAN": -6.47, "PBEsol": -5.39}, "η_in_HSE06": 0.22}, {"nucleus": "¹⁷⁷Hf", "count": 1, "place_Å": "0.92 -1.64 2.59", "from_the_nearest_atom_with_the_most_spin_Å": 3.98, "neighbours": "7 O at 2.00 to 2.30 Å", "spin_on_each_atom": {"HSE06": -0.013, "DD-PBE0": -0.013, "r²SCAN": -0.012, "PBEsol": -0.009}, "spin_in_its_sphere_in_HSE06": {"s": -0.001, "d": -0.013}, "isotropic_a_MHz": {"HSE06": -11.8, "DD-PBE0": -11.3, "r²SCAN": -9.8, "PBEsol": -7.64}, "axial_b_MHz": {"HSE06": 0.59, "DD-PBE0": 0.59, "r²SCAN": 0.61, "PBEsol": 0.68}, "principal_values_in_HSE06_MHz": [-13.0, -11.8, -10.6]}, {"nucleus": "¹⁷⁷Hf", "count": 1, "place_Å": "1.36 -4.00 -0.30", "from_the_nearest_atom_with_the_most_spin_Å": 5.06, "neighbours": "7 O at 2.02 to 2.45 Å", "spin_on_each_atom": {"HSE06": -0.014, "DD-PBE0": -0.013, "r²SCAN": -0.012, "PBEsol": -0.009}, "spin_in_its_sphere_in_HSE06": {"s": -0.001, "p": -0.001, "d": -0.013}, "isotropic_a_MHz": {"HSE06": -11.5, "DD-PBE0": -11.0, "r²SCAN": -9.67, "PBEsol": -7.46}, "axial_b_MHz": {"HSE06": -0.5, "DD-PBE0": -0.49, "r²SCAN": -0.43, "PBEsol": -0.36}, "principal_values_in_HSE06_MHz": [-12.5, -11.3, -10.7], "axis_of_b_in_HSE06": "0.27 0.53 0.81"}], "agreement_between_methods": {"about": "Each is against HSE06. The overlap is 1 − Σ|s − s′|/Σ(|s| + |s′|) over all atoms, and is 1 where their spins are the same. The counts and the mean are over the shells above that have a principal value of 5 MHz or more in HSE06, and the mean is of the changes' sizes, in the principal value whose axis lies nearest to that of HSE06's largest. DD-PBE0 has nearly HSE06's share of exact exchange in this host, so their agreement is little test.", "DD-PBE0": {"overlap_of_the_atoms'_spins": 0.99, "shells_with_the_same_sign_of_a": "8 of 8", "same_strongest_shell": true, "mean_change_in_the_largest_principal_value_percent": 3}, "r²SCAN": {"overlap_of_the_atoms'_spins": 0.93, "shells_with_the_same_sign_of_a": "8 of 8", "same_strongest_shell": true, "mean_change_in_the_largest_principal_value_percent": 8}, "PBEsol": {"overlap_of_the_atoms'_spins": 0.84, "shells_with_the_same_sign_of_a": "8 of 8", "same_strongest_shell": true, "mean_change_in_the_largest_principal_value_percent": 26}}, "host_crystal": {"space_group": "P2_1/c", "primitive_cell_Å": ["5.1136 0.0000 -0.0068", "0.0000 5.1816 0.0000", "-0.8647 0.0000 5.2237"], "supercell_matrix": [[-1, 2, -1], [1, 2, 1], [2, -1, -1]], "nearest_image_Å": 12.4}, "run_times": ["a rough start in PBEsol or PBEsol+U, an HSE06 relaxation, and the couplings in HSE06 and then in the three other methods, in VASP (144 atoms): 16,350 s on 16 vCPUs (AMD EPYC)."]}